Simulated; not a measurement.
{"formula": "Ba(AsF6)2", "space_group": "P1", "property": "electric field gradients and quadrupole couplings", "method": {"name": "r²SCAN+rVV10", "program": "dft", "known_error": "In our tests on 74 crystals, 83 quadrupole couplings of various elements lay typically 10% from the measured ones, and within 25% four times in five, though small ones can be far off."}, "notes": ["The gradients are for atoms at rest. Vzz is the tensor's principal value of largest size. A coupling is the size of eQVzz/h, for the isotope's tabulated quadrupole moment Q (Stone, IAEA, INDC(NDS)-0833, 2021). A site's number counts its element's sites in the structure's order.", "The remaining notes are on the crystal's structure and ground state.", "The gap of a halide in r²SCAN+rVV10 is typically 25 to 35% too narrow, by our tests."], "structure": {"cell": {"a": 4.907, "b": 5.307, "c": 9.556, "alpha": 76.6, "beta": 74.54, "gamma": 62.52}, "sites": [["Ba", "1a", 0, 0, 0], ["As", "1a", 0.4859, 0.5433, 0.2646], ["As", "1a", 0.9002, 0.6747, 0.7371], ["F", "1a", 0.0508, 0.512, 0.9065], ["F", "1a", 0.1001, 0.8836, 0.7138], ["F", "1a", 0.0845, 0.7476, 0.2861], ["F", "1a", 0.2105, 0.407, 0.652], ["F", "1a", 0.4546, 0.4612, 0.0965], ["F", "1a", 0.4509, 0.2412, 0.3538], ["F", "1a", 0.5191, 0.8523, 0.1496], ["F", "1a", 0.5228, 0.6446, 0.4104], ["F", "1a", 0.5892, 0.9331, 0.8489], ["F", "1a", 0.6913, 0.4653, 0.7942], ["F", "1a", 0.7356, 0.8453, 0.5885], ["F", "1a", 0.8889, 0.3548, 0.2093]], "relaxed_in": "r²SCAN+rVV10", "starting_structure": "a guess, made by putting other elements into another crystal's structure, and relaxing or resizing it with learned potentials"}, "values": {"sites": {"Ba": {"Vzz_1e21_V_per_m2": 2.46, "asymmetry": 0.7, "isotope": "137Ba", "quadrupole_coupling_size_MHz": 14.1, "highest_NQR_line_MHz": 7.59}, "As1": {"Vzz_1e21_V_per_m2": -1.71, "asymmetry": 0.6, "Vzz_axis": "at 41° to its shortest bond (to F)", "isotope": "75As", "quadrupole_coupling_size_MHz": 12.8, "highest_NQR_line_MHz": 6.79}, "As2": {"Vzz_1e21_V_per_m2": -1.64, "asymmetry": 0.68, "Vzz_axis": "at 40° to its shortest bond (to F)", "isotope": "75As", "quadrupole_coupling_size_MHz": 12.4, "highest_NQR_line_MHz": 6.64}, "F1": {"Vzz_1e21_V_per_m2": 15.8, "asymmetry": 0.28}, "F2": {"Vzz_1e21_V_per_m2": 19.5, "asymmetry": 0.14}, "F3": {"Vzz_1e21_V_per_m2": 19.4, "asymmetry": 0.14}, "F4": {"Vzz_1e21_V_per_m2": 21.2, "asymmetry": 0.04}, "F5": {"Vzz_1e21_V_per_m2": 15.9, "asymmetry": 0.27}, "F6": {"Vzz_1e21_V_per_m2": 21.4, "asymmetry": 0.04}, "F7": {"Vzz_1e21_V_per_m2": 17.4, "asymmetry": 0.2}, "F8": {"Vzz_1e21_V_per_m2": 21.9, "asymmetry": 0.03}, "F9": {"Vzz_1e21_V_per_m2": 17.4, "asymmetry": 0.2}, "F10": {"Vzz_1e21_V_per_m2": 19.0, "asymmetry": 0.11}, "F11": {"Vzz_1e21_V_per_m2": 21.8, "asymmetry": 0.02}, "F12": {"Vzz_1e21_V_per_m2": 19.0, "asymmetry": 0.11}}}, "ground_state": {"method": "r²SCAN+rVV10", "program": "dft", "energy_above_hull_meV_per_atom": 0, "magnetic_order": "none"}, "notes_on_the_results": {"notes": ["By Löwdin's projections, As1's p orbital along the axis of Vzz holds 0.56 electrons, and the two across it 0.56 each on average; As2's p orbital along the axis of Vzz holds 0.56 electrons, and the two across it 0.56 each on average. These counts move charge from anions to cations, so they compare only between sites with like neighbours, and to about 0.03 electron. In our tests an imbalance of under 0.2 electron followed the gradient poorly."]}, "run_times": {"this_property": ["r²SCAN+rVV10 single point with electric field gradients (15 atoms, 192 k-points): 15 s on 16 vCPUs (AMD EPYC).", "r²SCAN+rVV10 single point (15 atoms, 192 k-points): 22 s on 16 vCPUs (AMD EPYC).", "Together these used 9.9 vCPU-minutes."]}}